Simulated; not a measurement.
{"formula": "Rb2ZnCl4", "space_group": "Pnma", "property": "lattice thermal conductivity", "of": {"temperature_K": 600}, "method": {"name": "the phonons' Boltzmann equation by relaxation times, with three-phonon and isotope scattering, and wave-like tunnelling between branches, on forces from r²SCAN+rVV10", "program": "The DFT code and phono3py 4.13, with our own scripts for the force constants", "known_error": "In our tests near 300 K, some in PBEsol, crystals that were too anharmonic for this method or had imaginary modes came out at 0.3 to 4 times the measured value."}, "notes": ["The crystal is taken as perfectly ordered, and any mixing of its elements on one kind of site, as in a solid solution, would usually lower the conductivity, and greatly if their masses differ widely.", "An element's sites are numbered in the order in which the structure lists them.", "Wavevectors q are in the reciprocal axes of the conventional cell.", "The remaining notes are on the crystal's structure and ground state.", "The gap of a halide in r²SCAN+rVV10 is typically 25 to 35% too narrow, by our tests."], "caution": "Some of these results are doubtful; see the notes after them.", "values": {"conductivity_W_per_m_K": null}, "structure": {"cell": {"a": 9.23, "b": 7.092, "c": 12.513}, "sites": [["Rb", "4c", 0.0201, 0.25, 0.1743], ["Rb", "4c", 0.3726, 0.25, 0.9128], ["Zn", "4c", 0.2737, 0.25, 0.5763], ["Cl", "4c", 0.0161, 0.25, 0.9088], ["Cl", "4c", 0.1853, 0.25, 0.4074], ["Cl", "8d", 0.1757, 0.506, 0.6541]], "relaxed_in": "r²SCAN+rVV10", "starting_structure": "a calculated one from the Materials Project"}, "ground_state": {"method": "r²SCAN+rVV10", "program": "dft", "energy_above_hull_meV_per_atom": 0, "magnetic_order": "none"}, "notes_on_the_results": {"notes": ["The conductivity isn't settled, since the fitted force constants give imaginary phonons, among them one of 8i cm⁻¹ at q = (1/3, 0, 0) (in the Brillouin zone of Pnma), with 88% of its kinetic energy on Cl (48% on Cl3 and 27% on Cl2), which may be the fit's error or a real instability.", "With the imaginary modes simply left out, phono3py gives 0.22 W/(m K) at 600 K, as a mean over directions, with principal values from 0.22 to 0.23. That is by relaxation times and tunnelling, and without four-phonon scattering. It may be far off, and counts as no value. In our test in DFT, five real crystals with modes of up to 110i cm⁻¹ came out at 0.3 to 1.9 times their measured conductivities.", "Its harmonic spectrum, by frozen waves, leaves it unsettled whether any mode is imaginary. The lowest came out at 9i cm⁻¹ at q = (1/3, 0, 0)."]}, "run_times": {"this_property": ["Drawing of randomly displaced supercells: 2 s on 4 vCPUs (AMD EPYC).", "r²SCAN+rVV10 single point, 54 runs: from 9 s (84 atoms, 2 k-points) to 29 s (140 atoms, 2 k-points) on 16 vCPUs (AMD EPYC), summing to 16 min.", "r²SCAN DFPT permittivity and Born charges with their ground state (28 atoms, 12 k-points, further k-points of its own for the field's response): 52 s on 16 vCPUs (AMD EPYC).", "phono3py, harmonic phonons, after a fit of force constants to given forces (28 atoms, 175 q-points): 2.0 min on 16 vCPUs (Intel Xeon).", "phono3py, phonon Boltzmann transport by relaxation times with three-phonon scattering, after a fit of force constants to given forces (28 atoms, 175 q-points): 5.3 min on 16 vCPUs (Intel Xeon).", "Together these used 6.5 vCPU-hours."]}}